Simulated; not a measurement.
{"formula": "Rb2CaCd2S4", "space_group": "C2/m", "property": "spin–orbit splittings at the band edges", "method": {"name": "r²SCAN with spin–orbit coupling", "program": "dft", "known_error": "In our tests on 11 semiconductors with no atom heavier than tellurium, r²SCAN's split-off energies were typically 5% under the measured ones (in Carrier and Wei, arXiv:cond-mat/0403409), while its gaps are usually too narrow, and its spin splittings have had only one test against measurement (Sakano et al., arXiv:1205.3005)."}, "notes": ["The bands, and so the gap, were made self-consistent with spin–orbit coupling, with no atom moved.", "The crystal has an inversion, which with time reversal keeps every level twofold, so no band's spins are split.", "The remaining notes are on the crystal's structure and ground state.", "The gap in r²SCAN+rVV10 is typically 20 to 30% too narrow, by our tests."], "values": {"r²SCAN_gap_without_the_coupling_eV": 2.28, "r²SCAN_gap_with_the_coupling_eV": 2.27, "valence_top_at": "Γ", "conduction_bottom_at": "Γ", "valence_spin_splitting_meV": 0, "valence_spin_splitting_coefficient_α_eV_Å": 0, "conduction_spin_splitting_meV": 0, "conduction_spin_splitting_coefficient_α_eV_Å": 0}, "structure": {"cell": {"a": 15.725, "b": 4.163, "c": 7.796, "beta": 108.69}, "sites": [["Rb", "4i", 0.1239, 0, 0.5432], ["Ca", "2a", 0, 0, 0], ["Cd", "4i", 0.3312, 0, 0.0198], ["S", "4i", 0.206, 0, 0.1838], ["S", "4i", 0.4845, 0, 0.2349]], "relaxed_in": "r²SCAN+rVV10", "starting_structure": "a calculated one from the Alexandria database"}, "ground_state": {"method": "r²SCAN+rVV10", "program": "dft", "energy_above_hull_meV_per_atom": 16, "magnetic_order": "none"}, "notes_on_the_results": {"notes": ["Without the coupling, neither edge is a threefold level that lies clear of the other bands, so no split-off energy is given."]}, "run_times": {"this_property": ["r²SCAN single point, 2 runs (9 atoms): 15 s (36 k-points) and 35 s (160 k-points) on 4 vCPUs (Intel Xeon).", "r²SCAN single point with band energies, 2 runs (9 atoms, 36 k-points): 14 s (bands at 5 k-points) and 39 s (bands at 88 k-points) on 4 vCPUs (Intel Xeon).", "r²SCAN+SOC single point with band energies (9 atoms, 36 k-points, with a search for the band edges over many further k-points): 12 s on 16 vCPUs (Intel Xeon).", "Together these used 10 vCPU-minutes."]}}